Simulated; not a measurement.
{"formula": "RaCoO2Cl", "space_group": "Cmcm", "property": "magnetic ground state among collinear orders", "method": {"name": "r²SCAN+U (U = 2.3 eV on Co)", "program": "dft", "known_error": "On oxides and halides with a U in our tests, it told rightly whether a magnet has a net moment or is an antiferromagnet in 158 of 184, missed measured ordered moments by 0.3 μB on average, and gave an order to 10 of 11 that really have none."}, "notes": ["The moments are spins alone, and a site's is that within a sphere whose radius is about 0.4 of its atom's shortest bond.", "The values with spin–orbit coupling rest on a further run, with no atom moved and the spins started along c. All the others leave it out.", "Nearly all the compounds of Ra from which the hull is built are copies of like elements' compounds, so a missing competing phase is likelier than usual.", "In our tests on oxides, the gap in r²SCAN with a U missed measured ones by 0.5 eV on average, and was about as often too wide as too narrow."], "caution": "Some of these results are doubtful; see the notes after them.", "structure": {"cell": {"a": 5.878, "b": 13.921, "c": 5.408}, "sites": [["Ra", "4c", 0, 0.1283, 0.25], ["Co", "4c", 0, 0.4927, 0.25], ["O", "8e", 0.2906, 0, 0], ["Cl", "4c", 0, 0.7417, 0.25]], "relaxed_in": "r²SCAN+U (U = 2.3 eV on Co)", "starting_structure": "a guess, made by putting other elements into another crystal's structure, with its cell estimated from like compounds, by learned potentials and a fit to DFT's volumes"}, "values": {"magnetic_order": "antiferromagnetic", "kind_of_order_is_decided_in_this_method": true, "net_moment_μB_per_formula_unit": 0.0, "site_moments_μB": {"Co": [1.74, -1.74]}, "with_spin_orbit": {"sizes_of_spin_moments_μB": {"Co": 1.73}}, "without_it_on_the_same_k_points": {"sizes_of_spin_moments_μB": {"Co": 1.74}}, "list_of_orders": [{"order": "spins opposed in all of the Co–Co pairs at 2.71 Å, none at 5.88 Å and all at 7.56 Å", "energy_meV_per_magnetic_atom": -49}, {"order": "the ground state's order (spins opposed in all of the Co–Co pairs at 2.71 Å, none at 5.88 Å and none at 7.56 Å)", "energy_meV_per_magnetic_atom": -49}, {"order": "spins opposed in all of the Co–Co pairs at 2.71 Å, all at 5.88 Å and half at 7.56 Å", "energy_meV_per_magnetic_atom": -49}, {"order": "spins opposed in half of the Co–Co pairs at 2.71 Å, all at 5.88 Å and half at 7.56 Å", "energy_meV_per_magnetic_atom": -26}, {"order": "parallel spins", "energy_meV_per_magnetic_atom": 0}]}, "ground_state": {"method": "r²SCAN+U", "program": "dft", "energy_above_hull_meV_per_atom": 12}, "notes_on_the_results": {"notes": ["By their coarse meshes of k-points, the list's energies can be several meV off.", "Two compounds that might be among its lowest competing phases, Ra₅Co₅O₁₃Cl (structure by analogy, space group P6_3/mmc, with 48 atoms in its primitive cell) and Ra₂Co₄O₇Cl (structure by analogy, space group R-3m, with 28 atoms in its primitive cell), went uncalculated, so the energy above the hull may be too low.", "Spins are opposed in all of the Co–Co pairs at 2.71 Å. The spins form alternating (001) layers, 2.7 Å apart.", "This is the lowest state found from 15 collinear starts. The list's distances and energies, per Co, are from rougher runs with fewer k-points, on the structure relaxed from parallel spins. With the two compared states relaxed and with the full k-points, this state lies 51 meV per Co below parallel spins. The list leaves out further states, from −26 up.", "The electrons with a U may settle in several states, and this is the lowest that a search found in this cell. A run that starts from free atoms' orbitals, with high parallel spins, ends instead in another insulating state. Before DFT's relaxation, which may have begun from a structure that a learned potential had relaxed, that lies 16 meV per atom above the lowest state that a search of the orbitals finds."]}}